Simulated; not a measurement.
{"formula": "CaHfS3", "space_group": "Pnma", "property": "point defect", "of": {"defect": "Hf on Ca's site"}, "method": {"name": "r²SCAN supercell at one k-point, searched from several starting structures in PBEsol, corrected for its size, and set against HSE06's band edges", "program": "VASP 6.6.1, with our DFT code for the band edges and the permittivity, and pydefect 0.10.1 for the correction", "known_error": "This sort of defect wasn't checked systematically, but donors' levels deeper than 0.1 eV were 0.4 eV from measured ones on average, and anion vacancies' 0.6 eV; formation energies were 0.5 eV off for Schottky and Frenkel pairs, nearly all in halides, and a like calculation of neutral oxygen vacancies was 0.8 eV off."}, "notes": ["Charges from +2 to −2 were calculated, in a supercell of 60 atoms whose images lie 9.6 Å apart. There, at one mean-value k-point, away from Γ, VASP relaxed 20 defect structures with PBEsol, and then, with r²SCAN, the best at each charge that the defect held. A relaxation stops, often at its first step in the second functional, once it is predicted to gain under 4 meV more in the first or 8 meV in the second, and that gain is counted. One that runs out of steps may have up to 50 meV left. The size correction (after Kumagai and Oba) uses a static permittivity of 32 to 34 by axis.", "Where Hf has a partly filled d or f shell, its levels are less sure, since r²SCAN misplaces such a shell.", "The remaining notes are on the crystal's structure and ground state.", "The gap in r²SCAN is typically 20 to 30% too narrow, by our tests."], "caution": "Some of these results are doubtful; see the notes after them.", "values": {"host_band_gap_eV": 2.34, "stable_charges": [2, 1, 0], "transition_levels": [{"charges": "+2/+1", "above_valence_band_eV": 2.21, "below_conduction_band_eV": 0.13}, {"charges": "+1/0", "above_valence_band_eV": 2.3, "below_conduction_band_eV": 0.04}], "formation_energy_with_fermi_level_at_valence_band_top_eV": {"+2": -3.03, "+1": -0.82, "0": 1.48, "-1": 4.11, "-2": 6.89}, "formation_energy_with_fermi_level_in_mid_gap_eV": -0.69, "growth_for_these_energies": {"favours_the_defect": "most", "chemical_potentials_from_elements_at_0_K_eV": {"Hf": -1.71, "Ca": -3.09}, "in_equilibrium_with": ["the phases into which the crystal would decompose, in its place", "solid HfS₂ from the Materials Project", "solid Ca₆HfS₈ (structure by analogy)", "solid CaHf₄S₈ (structure by analogy)"]}, "opposite_growth": {"chemical_potentials_from_elements_at_0_K_eV": {"Hf": -5.27, "Ca": -4.87}, "in_equilibrium_with": ["the phases into which the crystal would decompose, in its place", "solid HfS₂ from the Materials Project", "solid Ca₆HfS₈ (structure by analogy)", "solid HfS₃ from the Materials Project"], "adds_to_formation_energy_eV": 1.78}, "unpaired_electrons": {"+2": 0, "+1": 1, "0": 0}}, "structure": {"cell": {"a": 6.999, "b": 9.562, "c": 6.533}, "sites": [["Ca", "4c", 0.0908, 0.25, 0.4681], ["Hf", "4a", 0, 0, 0], ["S", "4c", 0.4672, 0.25, 0.622], ["S", "8d", 0.1911, 0.5616, 0.6841]], "relaxed_in": "r²SCAN", "starting_structure": "a calculated one from the Materials Project"}, "ground_state": {"method": "r²SCAN", "program": "our DFT code", "energy_above_hull_meV_per_atom": 30, "magnetic_order": "none"}, "notes_on_the_results": {"notes": ["Aligned by the mean electrostatic potential, HSE06's valence-band top lies 0.33 eV below r²SCAN's, and its conduction-band bottom 0.17 eV above r²SCAN's, whose gap is 1.85 eV with the supercell's settings. These values leave out spin–orbit coupling, which narrows the ground state's gap by 0.06 eV. Unless it is said below, a deep level stays put while those edges move, so its depth changes by that edge's shift.", "No negative state was found to be stable in the gap (though the crossing (0/−1) lies only 0.29 eV inside the conduction band).", "At a charge of +2, it has 8 S at 2.59 to 3.36 Å, where Ca had 8 S at 2.81 to 3.37 Å. At a charge of +1, with one unpaired electron and 36% of the atoms' spin on one Hf, it has 8 S at 2.62 to 3.42 Å, where Ca had 8 S at 2.81 to 3.37 Å. At a charge of 0, it has 5 S at 2.43 to 2.59 Å, where Ca had 8 S at 2.81 to 3.37 Å (of which 3 S are now 3.73 to 4.18 Å away), and lies 1.1 Å off the site.", "These energies put the crystal 30 meV per atom above its competing phases of other formulas, which is within the functional's error, so it is taken as level with them, which narrows the chemical potentials' range or fixes them.", "With the Fermi level less than 1.52 eV above the valence-band top its energy is below zero, so it would form until it had pushed the Fermi level back.", "At a charge of −1 and −2, where it isn't stable, the last carriers may be the band's own, which only so small a cell holds near the defect. The charge +1 is stable by only 0.04 eV, which is within this method's error, so it may not be stable at all. Only the nearest neighbours are listed, so longer bonds may be left out."]}, "run_times": {"this_property": ["Our DFT code, r²SCAN single point (20 atoms, 24 k-points): 15 s on 4 vCPUs (AMD EPYC).", "Our DFT code, HSE06 single point with band energies (20 atoms, 24 k-points, bands at 4 k-points): 3.3 min on 16 vCPUs (AMD EPYC).", "Our DFT code, r²SCAN single point with band energies (20 atoms, 54 k-points, bands at 4 k-points): 21 s on 4 vCPUs (AMD EPYC).", "Our DFT code, r²SCAN DFPT Γ-point phonons, permittivity and Born charges with their ground state (20 atoms, 36 k-points, further k-points of its own for the field's response): 2.5 min on 16 vCPUs (AMD EPYC).", "pydefect, finite-size charge corrections, 19 runs: 2 to 4 s each on 4 vCPUs (AMD EPYC), summing to 46 s.", "Its runs, timed or not, include those on the perfect crystal, and any on an element, but not those behind its hull of competing phases."]}}